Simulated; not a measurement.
{"fragment": "Cl", "formula": "Cl", "face": "Co(0001)", "about": "Part of a network of reactions for the thermal atomic layer deposition of Co on itself. The slab was cut from the crystal at rev-vdW-DF2's lattice (a = 2.478, c = 4.003 Å), and is 6.0 Å thick, with its lowest 50% of atoms held. It's a magnet in rev-vdW-DF2, with up to 1.7 μB on an atom, and the learned potentials that proposed its structures take no spin. In rev-vdW-DF2's tests of this slab with Cl, CO and an adatom, a finer k-mesh than the energies' moved an energy of adsorption by up to 0.02 eV (1.2%), a wider cell (where the site was the same) by 0.01 eV (0.7%), and more held layers by 0.02 eV (0.9%), where the percentages are of those energies' mean size. r²SCAN+rVV10 makes the clean slab a stronger magnet than rev-vdW-DF2 does (1.80 μB an atom against 1.67), and can stand apart on it: counted from CH₄ and H₂, it puts a C atom 0.67 eV higher, against at most 0.13 on the pure metals without spin.", "method": "Plane-wave PAW DFT. rev-vdW-DF2 made the structures and vibrations, from starts that learned potentials proposed, and r²SCAN+rVV10, optB88-vdW and RPBE are single points on those structures. optB88-vdW is close kin to rev-vdW-DF2, so their agreement shows little, and RPBE has no dispersion, so it binds large fragments too weakly. A star marks what is adsorbed. Each fragment is alone in its cell on a clean face, where a film that grows is crowded and rough. Energies are electronic, with no zero-point energy unless they say so. The slab is Co64, with its lowest 32 atoms held, in a cell of 0.85 nm² by 20 Å, with a dipole correction. Its k-mesh is 2×2 shifted for structures and 3×3 shifted for energies, which are extrapolated from a Gaussian smearing of 0.2 eV. Each energy had a search for lower electronic states. rev-vdW-DF2's also tested for a magnet, and the other methods have spin only where it found one. Free molecules and solids were relaxed in rev-vdW-DF2 too, in cells and meshes of their own, and each method has one cutoff for them and the slab. Atoms count as bonded within 1.22 times the sum of their covalent radii plus 0.1 Å, and hollows of different stacking aren't told apart. Wavenumbers are with the slab held still, so by the reduced mass the stretch of a bond to one of its atoms is too low, by up to about half where that atom is much the lighter.", "search": "The learned potential PET-MAD relaxed 32 starts, which were made by docking it at random sites. Another learned potential relaxed 48 more starts. DFT relaxed 4 of the proposed structures.", "known_errors": ["Against 9 binding energies of H, O and small molecules on Ru, Rh and Ir, derived from measurements, the mean absolute error was 0.33 eV (29% of the mean size) in rev-vdW-DF2, 0.49 (43%) in r²SCAN+rVV10, 0.33 (29%) in optB88-vdW and 0.29 (25%) in RPBE. In rev-vdW-DF2, all of them were too strong. RPBE's error is mostly that of NH₃ and two alkanes, which it binds too weakly or not at all. In rev-vdW-DF2, 7 differences between them of over 0.2 eV (0.61 on average) were 25% off, and 100% had the right sign. So rev-vdW-DF2 missed our pass mark (0.2 eV and 25%, with differences under 50% off and 85% right in sign). Trends between faces are barely tested. No measured case had a halogen, a precursor or a large ligand, or was on Mo or a compound.", "A random 75 early fragments were searched again, about three times as hard and from another seed. In rev-vdW-DF2 that found a state over 0.1 eV lower (3% of a mean formation energy) in 6 of them, by at most 0.8 eV. The larger ones among them had had about 50 to 65 starts on PET-MAD, where later ones have 112."], "adsorption_energy_eV": {"reaction": "Cl(g) → Cl*", "unpaired_electrons_in_the_gas": 1, "rev-vdW-DF2": -3.79, "r²SCAN+rVV10": -4.02, "optB88-vdW": -3.73, "RPBE": -3.19, "range": "0.83 eV, 23% of their mean size (0.29 eV without RPBE)", "signs": "agree"}, "formation_energy_eV": {"reaction": "HCl(g) → Cl* + 0.5 H2(g)", "rev-vdW-DF2": -1.51, "r²SCAN+rVV10": -1.75, "optB88-vdW": -1.53, "RPBE": -0.99, "range": "0.76 eV, 53% of their mean size (0.24 eV without RPBE)", "signs": "agree"}, "desorption": {"about": "Whole, by detailed balance with an ideal gas, assuming that every collision sticks with no barrier, on 15 sites a nm². It may react sooner. The adsorbate's atoms vibrate harmonically on a rigid slab, with imaginary modes and those under 50 cm⁻¹ raised to that, which understates the entropy of what is loosely bound.", "°C": [200, 300, 400], "rev-vdW-DF2_zero_point_change_on_adsorbing_eV": 0.03, "free_energy_of_adsorption_at_10_Pa_eV": {"rev-vdW-DF2": [-2.78, -2.57, -2.37], "r²SCAN+rVV10": [-3.01, -2.81, -2.6], "optB88-vdW": [-2.72, -2.51, -2.3], "RPBE": [-2.18, -1.97, -1.77]}, "log10_rate_constant_per_s": {"rev-vdW-DF2": [-25.5, -18.5, -13.7], "r²SCAN+rVV10": [-28.0, -20.6, -15.4], "optB88-vdW": [-24.8, -18.0, -13.2], "RPBE": [-19.1, -13.3, -9.2], "range": [8.9, 7.3, 6.2], "range_without_RPBE": [3.2, 2.6, 2.2]}}, "in_rev-vdW-DF2": {"bonded": "Cl to 3 Co", "bonds_to_the_slab_Å": {"Cl1–Co(s)": [2.33, 2.33, 2.33]}, "bader_charge_e": -0.5, "work_function_eV": {"clean": 5.21, "with_it": 5.17}, "d_band_centre_of_the_bonded_atoms_when_clean_eV": -1.39, "moment_of_the_cell_μB": {"clean": 106.89, "with_it": 106.84}, "largest_move_of_a_slab_atom_Å": 0.08, "wavenumbers_cm-1": "124 125 235", "structure_Å": "Cl1 0.00 0.00 1.85; Co(s) -1.28 -0.73 0.05; Co(s) 1.28 -0.73 0.05; Co(s) 0.00 1.48 0.05"}, "run_times": ["a search for a fragment's poses with the learned potential PET-MAD (65 atoms): 58 s on 16 vCPUs (Intel Xeon).", "relaxations with a learned potential, and not DFT (65 atoms): 3 s on one shared H100.", "rev-vdW-DF2 relaxation of a slab, 5 runs (64 to 65 atoms): 67 to 285 s each on 16 vCPUs (AMD EPYC, Intel Xeon).", "rev-vdW-DF2 single point on a slab, with a search for lower electronic states, 3 runs (64 to 65 atoms): 163 to 255 s each on 16 vCPUs (AMD EPYC, Intel Xeon).", "r²SCAN+rVV10 single point on a slab, with a search for lower electronic states, 2 runs (64 to 65 atoms): 211 to 273 s each on 16 vCPUs (AMD EPYC).", "optB88-vdW single point on a slab, with a search for lower electronic states, 2 runs (64 to 65 atoms): 120 to 172 s each on 16 vCPUs (AMD EPYC).", "RPBE single point on a slab, with a search for lower electronic states, 2 runs (64 to 65 atoms): 112 to 286 s each on 16 vCPUs (AMD EPYC, Intel Xeon).", "rev-vdW-DF2 force constants of an adsorbate by finite differences in the DFT code (65 atoms): 79 s on 16 vCPUs (AMD EPYC)."]}